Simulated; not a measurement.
{"material": "MoSiGeN₄ (N–Si–N–Mo–N–Ge–N from the bottom) on WSi₂N₄, parallel", "series": ["One layer on WSi₂N₄, parallel, on a common lattice: the upper layer changes", "MoSiGeN₄ (N–Si–N–Mo–N–Ge–N from the bottom) on one layer, parallel, on a common lattice: the lower layer changes"], "method": "Plane-wave PAW DFT in VASP, with static nuclei and a dipole correction, for a free-standing stack. It's relaxed in r²SCAN+rVV10 at 550 eV and 15×15 k-points, and again in each of rev-vdW-DF2, optB86b-vdW and LDA, on that method's own lattice. The layers are strained to one lattice, at which their tensions cancel, so there is no moiré. HSE06-D3(BJ) gives single points on the r²SCAN+rVV10 structures, at 450 eV and 6×6 k-points. Levels are generalised Kohn–Sham ones, on the mesh and the lines of symmetry, or for HSE06 on its mesh and at the main method's edges and valleys. Spin–orbit coupling is left out unless it's named, and starts with spin were tried in r²SCAN+rVV10. Each layer's type of structure is assumed, and it may never have been made in that form. The whole upper layer is shifted along the cell's long diagonal, and at each shift only its mean place in the plane is held. Each stacking keeps its symmetry, which in the hollows is threefold. Barriers and stresses are read from a Fourier series through those energies and slopes. Real bilayers switch by moving their walls, so the barrier gives no coercive field. The FFT grids are set by hand, so that compared runs share them, and VASP warns wherever one is under its accurate size.", "definitions": "In the eclipsed stacking the facing anions lie over each other, and the hollow ones are a third and two thirds of the cell's long diagonal from it. A stacking's letters are its planes' sites from the bottom, with capitals for the anions and a space between layers. Two layers are parallel if the sites run the same way from the first plane of each to its second. The binding energy is against the layers alone on the same lattice, per area of one interface, and a spacing is between the facing planes of atoms. The potential's step is the electrostatic potential in the vacuum above less that below, and so is positive where the dipole points up. An electron's vacuum level is that much higher below than above. The polarisation is the dipole per area, which is ε₀ times the step. The moved electrons are those that cross the middle of a gap as the layers are put together.", "known_errors": ["Against measurements, r²SCAN+rVV10's mean absolute error, as a share of their mean, is 16% for the steps of BN's and four dichalcogenides' parallel stacks of 2 to 6 layers (chiefly Wang et al., arXiv:2108.07659, and Cao et al., arXiv:2407.20303; 14 values, mostly too low; 18% in changes between like cases, with 13 of 16 the right way; mark met); 2.8% for a BN bilayer's steps up to 1.7 GPa (arXiv:2609.30491; 5 values, mostly too high; 13% in changes between like cases, with 10 of 10 the right way; mark met); 6% for the splittings at K between the layers of WSe₂ (2 values; 36% in changes between like cases, with 1 of 1 the right way; mark met); 7% for bilayers' shear modes (10 values, mostly too low; 29% in changes between like cases, with 4 of 4 the right way; mark met); 6% for their breathing modes (7 values, mostly too low; 48% in changes between like cases, with 5 of 5 the right way; mark met); 51% for a shear wall's width in WS₂ (Weston et al., arXiv:1911.12664, who don't define it; 1 value, too high; mark missed); 0.3% for hexagonal layers' lattice constants, against their bulk crystals' (11 values, mostly too high; 2.2% in changes between like cases, with 53 of 53 the right way; mark met); 1.6% for the distances between layers' middles, against their bulk crystals' (13 values, mostly too high; 3.4% in changes between like cases, with 67 of 67 the right way; mark met). The marks are our own, and were set beforehand.", "Barriers and binding energies weren't checked against measurements. In an early sample of these bilayers, the bridge's energy differs from the RPA's by 6% (40 cases, and 30% at worst) in r²SCAN+rVV10, and by 77% (40 cases, mostly above, and 124% at worst) in HSE06-D3(BJ). Neither the RPA nor HSE06-D3(BJ) has its own spacings, on which that energy depends steeply.", "The LDA has no long-range dispersion. Its binding energies in an early sample of bilayers differ from r²SCAN+rVV10's by 34% (144 cases, mostly below, and 50% at worst).", "In an early sample, Quantum ESPRESSO differs from VASP by 7% (47 cases, mostly below, and at worst −9.9 against +1.9 mV) in the step, and 11% (56 cases, mostly below, and 18% at worst) in the bridge's energy. Each such percentage is the sum of the differences' sizes over the sum of the values'. A later case can differ by more than the sample's worst.", "A Janus layer's own step differs between the codes through Quantum ESPRESSO's potentials, which were made for PBE. In one MoSSe layer its step is 11% under VASP's with PseudoDojo's and 5% over with SG15's, while harder potentials move VASP's by under 2%.", "Band edges and gaps weren't checked against measurements. These methods' gaps, HSE06's included, are usually under a free layer's quasiparticle gap."], "layers_from_the_bottom": [{"layer": "WSi₂N₄", "structure": "of MoSi₂N₄'s type", "r²SCAN+rVV10": {"own_lattice_constant_A": 2.895, "strain_percent": 0.76, "size_of_its_own_step_V": 0.0}}, {"layer": "MoSiGeN₄ (N–Si–N–Mo–N–Ge–N from the bottom)", "structure": "of MoSi₂N₄'s type", "r²SCAN+rVV10": {"own_lattice_constant_A": 2.942, "strain_percent": -0.85, "size_of_its_own_step_V": 0.576}}], "symmetry": "The two hollow stackings aren't related by symmetry, so they can differ in energy, and their dipoles needn't be opposite.", "lattice_constant_A": {"r²SCAN+rVV10": 2.917, "rev-vdW-DF2": 2.931, "optB86b-vdW": 2.93, "LDA": 2.905}, "binding_energy_in_the_lower_hollow_meV_per_A2": {"r²SCAN+rVV10": 26.95, "LDA": 9.65}, "stackings": {"first hollow": {"sites": "AbBcBbA BcCaCcB", "spacing_A": {"r²SCAN+rVV10": 2.988, "rev-vdW-DF2": 2.995, "optB86b-vdW": 2.987, "LDA": 2.991}, "potential's_step_mV": {"r²SCAN+rVV10": -434.0, "rev-vdW-DF2": -418.4, "optB86b-vdW": -414.1, "LDA": -410.5, "HSE06-D3(BJ)": -442.8}, "upward_force_left_on_the_upper_layer_eV_per_A_per_cell": {"HSE06-D3(BJ)": -0.071}, "electrons_moved_up_1e12_per_cm2": {"r²SCAN+rVV10": [-2.94]}, "shear_mode_of_rigid_layers_per_cm": {"r²SCAN+rVV10": 16.7, "rev-vdW-DF2": 15.8, "optB86b-vdW": 15.9, "LDA": 15.2}, "breathing_mode_of_rigid_layers_per_cm": {"r²SCAN+rVV10": 29.9, "rev-vdW-DF2": 28.4, "optB86b-vdW": 28.7, "LDA": 24.7}, "gap_eV": {"r²SCAN+rVV10": 1.298, "rev-vdW-DF2": 1.171, "rev-vdW-DF2 with spin–orbit coupling": 1.182, "optB86b-vdW": 1.174, "LDA": 1.171, "HSE06": 1.688}, "valence_and_conduction_edges_against_the_vacuum_above_eV": {"r²SCAN+rVV10": [-5.564, -4.267], "rev-vdW-DF2": [-5.691, -4.521], "rev-vdW-DF2 with spin–orbit coupling": [-5.707, -4.525], "optB86b-vdW": [-5.649, -4.475], "LDA": [-5.669, -4.498], "HSE06": [-5.906, -4.218]}, "their_places": {"r²SCAN+rVV10": ["Γ, with 98% and 2% on the layers from the bottom", "K, with 0% and 100% on the layers from the bottom"], "rev-vdW-DF2 with spin–orbit coupling": ["Γ, with 98% and 2% on the layers from the bottom", "K, with 0% and 100% on the layers from the bottom"], "HSE06": ["Γ, with 99% and 1% on the layers from the bottom", "K, with 0% and 100% on the layers from the bottom"]}}, "second hollow": {"sites": "AbBcBbA CaAbAaC", "energy_over_the_first_hollow_meV_per_cell": {"r²SCAN+rVV10": 0.06, "rev-vdW-DF2": 0.1, "optB86b-vdW": 0.1, "LDA": 0.1, "HSE06-D3(BJ)": 0.22}, "spacing_A": {"r²SCAN+rVV10": 2.989, "rev-vdW-DF2": 2.996, "optB86b-vdW": 2.988, "LDA": 2.992}, "potential's_step_mV": {"r²SCAN+rVV10": -725.4, "rev-vdW-DF2": -719.7, "optB86b-vdW": -717.9, "LDA": -716.4, "HSE06-D3(BJ)": -725.3}, "upward_force_left_on_the_upper_layer_eV_per_A_per_cell": {"HSE06-D3(BJ)": -0.072}, "electrons_moved_up_1e12_per_cm2": {"r²SCAN+rVV10": [2.99]}, "shear_mode_of_rigid_layers_per_cm": {"r²SCAN+rVV10": 16.7, "rev-vdW-DF2": 15.8, "optB86b-vdW": 15.9, "LDA": 15.2}, "breathing_mode_of_rigid_layers_per_cm": {"r²SCAN+rVV10": 29.9, "rev-vdW-DF2": 28.4, "optB86b-vdW": 28.7, "LDA": 24.6}, "gap_eV": {"r²SCAN+rVV10": 1.575, "rev-vdW-DF2": 1.454, "rev-vdW-DF2 with spin–orbit coupling": 1.462, "optB86b-vdW": 1.459, "LDA": 1.454, "HSE06": 1.962}, "valence_and_conduction_edges_against_the_vacuum_above_eV": {"r²SCAN+rVV10": [-5.842, -4.267], "rev-vdW-DF2": [-5.975, -4.521], "rev-vdW-DF2 with spin–orbit coupling": [-5.987, -4.525], "optB86b-vdW": [-5.934, -4.474], "LDA": [-5.952, -4.498], "HSE06": [-6.181, -4.218]}, "their_places": {"r²SCAN+rVV10": ["Γ, with 83% and 17% on the layers from the bottom", "K, with 0% and 100% on the layers from the bottom"], "rev-vdW-DF2 with spin–orbit coupling": ["Γ, with 72% and 28% on the layers from the bottom", "K, with 0% and 100% on the layers from the bottom"], "HSE06": ["Γ, with 92% and 8% on the layers from the bottom", "K, with 0% and 100% on the layers from the bottom"]}}, "bridge": {"sites": "midway between the hollows", "energy_over_the_first_hollow_meV_per_cell": {"r²SCAN+rVV10": 13.46, "LDA": 10.78, "HSE06-D3(BJ)": 18.62}, "spacing_A": {"r²SCAN+rVV10": 3.072, "LDA": 3.101}, "potential's_step_mV": {"r²SCAN+rVV10": -579.7, "LDA": -563.4, "HSE06-D3(BJ)": -584.3}, "upward_force_left_on_the_upper_layer_eV_per_A_per_cell": {"HSE06-D3(BJ)": -0.066}}, "eclipsed": {"sites": "AbBcBbA AbBcBbA", "energy_over_the_first_hollow_meV_per_cell": {"r²SCAN+rVV10": 67.16, "rev-vdW-DF2": 60.07, "optB86b-vdW": 61.65, "LDA": 44.4, "HSE06-D3(BJ)": 94.28}, "spacing_A": {"r²SCAN+rVV10": 3.501, "rev-vdW-DF2": 3.493, "optB86b-vdW": 3.478, "LDA": 3.641}, "potential's_step_mV": {"r²SCAN+rVV10": -579.0, "rev-vdW-DF2": -570.5, "optB86b-vdW": -567.4, "LDA": -563.2, "HSE06-D3(BJ)": -583.5}, "upward_force_left_on_the_upper_layer_eV_per_A_per_cell": {"HSE06-D3(BJ)": -0.061}}}, "sliding_between_the_hollows": {"change_in_the_step_from_the_first_to_the_second_mV": {"r²SCAN+rVV10": -291.5, "rev-vdW-DF2": -301.3, "optB86b-vdW": -303.8, "LDA": -305.9, "HSE06-D3(BJ)": -282.5}, "half_the_change_in_polarisation_pC_per_m": {"r²SCAN+rVV10": 1.29, "rev-vdW-DF2": 1.334, "optB86b-vdW": 1.345, "LDA": 1.354, "HSE06-D3(BJ)": 1.251}, "methods_agree_on_that_change's_sign": "yes", "methods_agree_on_the_lower_hollow": "too small to tell", "barrier_from_the_lower_hollow_meV_per_cell": {"r²SCAN+rVV10": 13.46, "LDA": 10.78}, "barrier_from_the_lower_hollow_meV_per_A2": {"r²SCAN+rVV10": 1.827, "LDA": 1.476}, "barrier_from_the_higher_hollow_meV_per_cell": {"r²SCAN+rVV10": 13.4, "LDA": 10.69}, "largest_shear_stress_out_of_the_lower_hollow_MPa": {"r²SCAN+rVV10": 549.0, "rev-vdW-DF2": 490.0, "optB86b-vdW": 499.0, "LDA": 443.0}}, "r²SCAN+rVV10_along_the_long_diagonal": {"shift_from_the_eclipsed_stacking_A": [0.0, 0.842, 1.684, 2.105, 2.526, 2.948, 3.369, 4.211], "energy_meV_per_cell": [67.16, 40.18, 0.0, 7.41, 13.46, 7.45, 0.06, 40.19], "spacing_A": [3.501, 3.261, 2.988, 3.039, 3.072, 3.04, 2.989, 3.261], "potential's_step_mV": [-579.0, -552.3, -434.0, -482.7, -579.7, -672.8, -725.4, -608.7]}, "r²SCAN+rVV10_structure_in_the_first_hollow": {"cell_A": [[2.5264, -1.4586, 0.0], [2.5264, 1.4586, 0.0], [0.0, 0.0, 32.0]], "fractional_positions": {"N": "0.0000 0.0000 0.2328; 0.3333 0.3333 0.3021; 0.3333 0.3333 0.3801; 0.0000 0.0000 0.4494; 0.3333 0.3333 0.5427; 0.6667 0.6667 0.6120; 0.6667 0.6667 0.6893; 0.3333 0.3333 0.7672", "Si": "0.3333 0.3333 0.2479; 0.3333 0.3333 0.4344; 0.6667 0.6667 0.5578", "W": "0.6667 0.6667 0.3411", "Mo": "0.0000 0.0000 0.6507", "Ge": "0.6667 0.6667 0.7471"}}, "run_times": ["r²SCAN+rVV10 relaxation in VASP, 16 runs (7 to 14 atoms): 96 to 3,174 s each on 16 vCPUs (AMD EPYC, Intel Xeon).", "r²SCAN+rVV10 relaxation in VASP, 6 runs (14 atoms): 597 to 1,478 s each on 32 vCPUs (AMD EPYC, Intel Xeon).", "r²SCAN+rVV10 single point and bands in VASP, 2 runs (14 atoms): 473 to 523 s each on 32 vCPUs (AMD EPYC, Intel Xeon).", "r²SCAN+rVV10 single points in VASP, 2 runs (14 atoms): 1,414 to 1,529 s each on 16 vCPUs (AMD EPYC, Intel Xeon).", "rev-vdW-DF2 relaxation in VASP, 6 runs (7 atoms): 98 to 372 s each on 8 vCPUs (AMD EPYC, Intel Xeon).", "rev-vdW-DF2 relaxation in VASP, 12 runs (7 to 14 atoms): 170 to 1,301 s each on 16 vCPUs (AMD EPYC, Intel Xeon).", "rev-vdW-DF2 single point and bands in VASP, 2 runs (14 atoms): 304 to 308 s each on 32 vCPUs (AMD EPYC, Intel Xeon).", "rev-vdW-DF2 single point and bands with spin–orbit coupling in VASP, 2 runs (14 atoms): 1,290 to 1,613 s each on 32 vCPUs (AMD EPYC).", "rev-vdW-DF2 single points in VASP, 2 runs (14 atoms): 680 to 724 s each on 16 vCPUs (AMD EPYC).", "optB86b-vdW relaxation in VASP, 6 runs (7 atoms): 101 to 383 s each on 8 vCPUs (AMD EPYC, Intel Xeon).", "optB86b-vdW relaxation in VASP, 12 runs (7 to 14 atoms): 262 to 1,088 s each on 16 vCPUs (AMD EPYC, Intel Xeon).", "optB86b-vdW single point and bands in VASP, 2 runs (14 atoms): 179 to 291 s each on 32 vCPUs (AMD EPYC).", "optB86b-vdW single points in VASP, 2 runs (14 atoms): 755 to 1,065 s each on 16 vCPUs (AMD EPYC).", "LDA relaxation in VASP, 6 runs (7 atoms): 56 to 186 s each on 8 vCPUs (AMD EPYC, Intel Xeon).", "LDA relaxation in VASP, 12 runs (7 to 14 atoms): 121 to 1,513 s each on 16 vCPUs (AMD EPYC, Intel Xeon).", "LDA single point and bands in VASP, 2 runs (14 atoms): 210 to 376 s each on 32 vCPUs (AMD EPYC, Intel Xeon).", "LDA single points in VASP, 2 runs (14 atoms): 732 to 1,055 s each on 16 vCPUs (AMD EPYC).", "HSE06-D3(BJ) single point in VASP, 4 runs (14 atoms): 1,410 to 2,305 s each on 32 vCPUs (AMD EPYC, Intel Xeon).", "r²SCAN+rVV10 single points with spin in VASP, 2 runs (14 atoms): 1,025 to 1,294 s each on 16 vCPUs (AMD EPYC).", "r²SCAN+rVV10 single points of the layers, together and alone, in VASP, 2 runs (14 atoms): 424 to 759 s each on 16 vCPUs (AMD EPYC)."]}